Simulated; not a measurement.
{"formula": "Rb2K3RuO6", "space_group": "C2/m", "property": "magnetic ground state among collinear orders", "method": {"name": "r²SCAN", "program": "dft", "known_error": "On insulators without a U in our tests, it told rightly whether a magnet has a net moment or is an antiferromagnet in 124 of 135, missed measured ordered moments by 0.4 μB on average, and gave an order to 9 of 22 that really have none. Its competing phases and elements may have used any of our builds. Put on one zero, their energies agreed within 0.13 meV per atom in nine of ten, but about one magnetic run in fifty ended in another state."}, "notes": ["The moments are spins alone, and a site's is that within a sphere whose radius is about 0.4 of its atom's shortest bond. That holds only a third to three quarters of a 4d or 5d ion's spin.", "A label such as O1 counts that element's sites, in the structure's order."], "caution": "Some of these results are doubtful; see the notes after them.", "values": {"magnetic_order": "antiferromagnetic", "kind_of_order_is_decided_in_this_method": true, "net_moment_μB_per_formula_unit": 0.0, "site_moments_μB": {"Ru": [0.49, -0.49], "O1": [0.05, -0.05], "O2": [0.09, -0.09]}, "list_of_orders": [{"order": "the ground state's order (spins opposed in all of the Ru–Ru pairs at 6.13 Å, none at 6.53 Å and all at 7.18 Å)", "energy_meV_per_magnetic_atom": -3.1}, {"order": "parallel spins", "energy_meV_per_magnetic_atom": 0}, {"order": "spins opposed in none of the Ru–Ru pairs at 6.13 Å, 2/3 at 6.53 Å and all at 7.18 Å", "energy_meV_per_magnetic_atom": 2.3}, {"order": "spins opposed in all of the Ru–Ru pairs at 6.13 Å, 2/3 at 6.53 Å and none at 7.18 Å", "energy_meV_per_magnetic_atom": 7.1}]}, "structure": {"cell": {"a": 6.533, "b": 11.317, "c": 6.122, "beta": 110.93}, "sites": [["Rb", "4g", 0, 0.1668, 0], ["K", "2c", 0, 0, 0.5], ["K", "4h", 0, 0.3392, 0.5], ["Ru", "2b", 0, 0.5, 0], ["O", "4i", 0.3267, 0, 0.1861], ["O", "8j", 0.1845, 0.3798, 0.198]], "relaxed_in": "r²SCAN", "starting_structure": "a calculated one from the Alexandria database"}, "ground_state": {"method": "r²SCAN", "program": "dft", "energy_above_hull_meV_per_atom": 80}, "notes_on_the_results": {"notes": ["By their coarse meshes of k-points, the list's energies can be several meV off.", "Spins are opposed in all of the Ru–Ru pairs at 6.12 Å and in none at 6.53 Å. The spins form alternating (001) layers, 5.7 Å apart. With its spins parallel, the net moment is 1.00 μB per formula unit, which counts the spin outside the spheres too.", "This is the lowest state found from eight collinear starts. The list's distances and energies, per Ru, are from rougher runs with fewer k-points, on the structure relaxed from parallel spins. With the two compared states relaxed and with the full k-points, this state lies 4.5 meV per Ru below parallel spins. The list leaves out further states, from +7.3 up.", "Without a U, the gap in r²SCAN of a compound with moments on an open d shell can be several times too narrow.", "The ground state leaves out spin–orbit coupling, which is strong on Ru, and can change or remove the moments, and with them the order and any gap."]}}